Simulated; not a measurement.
{"series": "Molecular crystals with Sb bonded to O, and no metal", "what_changes": "the molecule", "about": "These values are gathered from the members' own records, and the series may have further members that aren't given here. A pair of members is compared in the methods that have both. The methods disagree on it if two put it in opposite orders, each by more than any stated margin, and it's otherwise too close to tell if one is within that margin. Signs are counted likewise. A percentage is null where the mean size is within the margin. Agreement between methods doesn't show that they're right.", "quantities": [{"quantity": "the static energy of sublimation, in kJ/mol", "methods_and_checks": ["Plane-wave PAW DFT in VASP 6.6.1, at 520 eV, without spin–orbit coupling. rev-vdW-DF2 relaxed the crystal, with its cell and in its starting symmetry unless a mode at Γ proved clearly unstable, and the free molecule. r²SCAN-D4, r²SCAN+rVV10 and, in all but the dearest crystals, PBE0-D4 are single points on those structures. The compound is taken to stay this crystal and to evaporate whole: melting, other crystal forms, the loss of a ligand and decomposition weren't calculated, so a value doesn't show that it can be sublimed. In a check against measurements, rev-vdW-DF2 met our marks for enthalpies and temperatures, but missed our mark for changes between like compounds. They're mostly halides, carbonyls, cyclopentadienyls and β-diketonates, with no amide or alkoxide. Some vibrations, single points and gases' shapes were redone after its first scores. On 69 measured crystals the enthalpy's mean error was 13% in rev-vdW-DF2, 13% in r²SCAN-D4, 19% in r²SCAN+rVV10 and 11% in PBE0-D4, with biases of +8%, +3%, +17% and +3%. Part of that is the measurements', as two of one compound differ by 13% on average, in the 39 that have several. In rev-vdW-DF2 the change between 92 like pairs was off by 14 kJ/mol (81% of its mean size), with the right sign in 40 of the 53 changes of 10 kJ/mol or more. On 29, the kelvins at which a measured pressure is reached were off by 8%, 12%, 8% and 12%, in that order of methods, and the pressures by a mean 1.0, 1.6, 1.0 and 1.7 powers of ten. For the 16 metal-organics, hypothetical packings included, log10 of the calculated pressure over the measured one averaged +1.2, +1.9, +0.1 and +2.4, and 9 M(acac)3's entropies of sublimation were 12 to 20% too high, which r²SCAN+rVV10's high enthalpies offset. Hypothetical packings were off by 24% in 25 enthalpies and 15% in 6 temperatures, in rev-vdW-DF2. The worst temperature, ZrBr4's, was off by -44%."], "members": [{"member": "C9H21O3Sb (CC(C)[O][Sb]([O]C(C)C)[O]C(C)C) in Pbca, COD 7010312", "rev-vdW-DF2": 106.7, "r²SCAN-D4": 95.8, "r²SCAN+rVV10": 107.8, "PBE0-D4": 95.9}, {"member": "C9H18N3O6Sb (CN(C)C(=O)[O][Sb]([O]C(=O)N(C)C)[O]C(=O)N(C)C) in P2_1/c, COD 4318567", "rev-vdW-DF2": 149.0, "r²SCAN-D4": 141.1, "r²SCAN+rVV10": 158.2, "PBE0-D4": 135.4}, {"member": "C15H30N3O6Sb (CCN(CC)C(=O)[O][Sb]([O]C(=O)N(CC)CC)[O]C(=O)N(CC)CC) in R-3, COD 4318568", "note": "Free C15H30N3O6Sb has 2 modes under 15 cm⁻¹ in size. Unless it's only a group's turning, such a mode swings too far in the harmonic model, and each may overstate the pressure two to four times.", "rev-vdW-DF2": 183.8, "r²SCAN-D4": 171.8, "r²SCAN+rVV10": 194.8, "PBE0-D4": 161.7}, {"member": "C24H43O5Sb (CC[O][Sb]12([O]C(C(C)(C)C)=CC(C(C)(C)C)=[O+]1)[O]C(C(C)(C)C)=C[C-](C(C)(C)C)[O]2) in C2/c, COD 7012158", "rev-vdW-DF2": 147.2, "r²SCAN-D4": 126.8, "r²SCAN+rVV10": 149.1, "PBE0-D4": 124.0}, {"member": "Sb4O6 ([O]1[Sb]2[O][Sb]3[O][Sb]1[O][Sb]([O]2)[O]3) in Fd-3m, COD 9007609", "r²SCAN-D4": 216.2, "r²SCAN+rVV10": 229.3, "PBE0-D4": 245.5}]}, {"quantity": "the temperature at which the crystal's vapour pressure is 133 Pa, in K", "methods_and_checks": ["Plane-wave PAW DFT in VASP 6.6.1, at 520 eV, without spin–orbit coupling. rev-vdW-DF2 relaxed the crystal, with its cell and in its starting symmetry unless a mode at Γ proved clearly unstable, and the free molecule. r²SCAN-D4, r²SCAN+rVV10 and, in all but the dearest crystals, PBE0-D4 are single points on those structures. The compound is taken to stay this crystal and to evaporate whole: melting, other crystal forms, the loss of a ligand and decomposition weren't calculated, so a value doesn't show that it can be sublimed. Every method shares rev-vdW-DF2's harmonic vibrations. The crystal has no thermal expansion or disorder, which overstates the entropy of sublimation and the pressure. The gas is ideal, with one conformer and any mirror image. Above its melting point the real pressure is the liquid's, which is lower. In a check against measurements, rev-vdW-DF2 met our marks for enthalpies and temperatures, but missed our mark for changes between like compounds. They're mostly halides, carbonyls, cyclopentadienyls and β-diketonates, with no amide or alkoxide. Some vibrations, single points and gases' shapes were redone after its first scores. On 69 measured crystals the enthalpy's mean error was 13% in rev-vdW-DF2, 13% in r²SCAN-D4, 19% in r²SCAN+rVV10 and 11% in PBE0-D4, with biases of +8%, +3%, +17% and +3%. Part of that is the measurements', as two of one compound differ by 13% on average, in the 39 that have several. In rev-vdW-DF2 the change between 92 like pairs was off by 14 kJ/mol (81% of its mean size), with the right sign in 40 of the 53 changes of 10 kJ/mol or more. On 29, the kelvins at which a measured pressure is reached were off by 8%, 12%, 8% and 12%, in that order of methods, and the pressures by a mean 1.0, 1.6, 1.0 and 1.7 powers of ten. For the 16 metal-organics, hypothetical packings included, log10 of the calculated pressure over the measured one averaged +1.2, +1.9, +0.1 and +2.4, and 9 M(acac)3's entropies of sublimation were 12 to 20% too high, which r²SCAN+rVV10's high enthalpies offset. Hypothetical packings were off by 24% in 25 enthalpies and 15% in 6 temperatures, in rev-vdW-DF2. The worst temperature, ZrBr4's, was off by -44%."], "members": [{"member": "C9H18N3O6Sb (CN(C)C(=O)[O][Sb]([O]C(=O)N(C)C)[O]C(=O)N(C)C) in P2_1/c, COD 4318567", "rev-vdW-DF2": 455.0, "r²SCAN-D4": 430.0, "r²SCAN+rVV10": 485.0, "PBE0-D4": 411.0}, {"member": "C15H30N3O6Sb (CCN(CC)C(=O)[O][Sb]([O]C(=O)N(CC)CC)[O]C(=O)N(CC)CC) in R-3, COD 4318568", "note": "Free C15H30N3O6Sb has 2 modes under 15 cm⁻¹ in size. Unless it's only a group's turning, such a mode swings too far in the harmonic model, and each may overstate the pressure two to four times.", "rev-vdW-DF2": 465.0, "r²SCAN-D4": 434.0, "r²SCAN+rVV10": 495.0, "PBE0-D4": 407.0}, {"member": "Sb4O6 ([O]1[Sb]2[O][Sb]3[O][Sb]1[O][Sb]([O]2)[O]3) in Fd-3m, COD 9007609", "r²SCAN-D4": 864.0, "r²SCAN+rVV10": 920.0, "PBE0-D4": 990.0}]}]}